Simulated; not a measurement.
{"material": "amorphous SiO₂/largely crystalline HfO₂ with an oxide layer of 75% Nd and 25% Sm", "family": "dipole layers between amorphous silica and largely crystalline hafnia", "design": {"dopant": "Sm", "codopant": "Nd", "share": 75}, "added_cations_1e14_per_cm2": {"Nd": 5.44, "Sm": 1.81}, "method": "Learned potentials made this structure. NEP89 quenched the two films, and PET-MAD relaxed them, and then, with every mass set to 25 u, melted the middle of the stack at 5000 K, held it at 3200 K for 4.5 ps, cooled it to 1400 K in 9 ps and then to 100 K, and relaxed it. r²SCAN in our DFT code at 500 eV (PAW, Γ point, dipole correction) then relaxed it for up to 12 steps, towards 0.12 eV/Å. Atoms tagged 0 stayed where the potentials put them, and those tagged 2 moved as one body. The undoped stacks' and crystalline oxides' values were calculated beforehand in our DFT code, with the same PAW files. A threshold shift is the vacuum step of a blank, which is the same stack with a layer of HfO₂, less this stack's. The learned potential is poor for open 4f shells, so it melted La in place of Nd, and only the DFT relaxation tells the two apart. There Nd is trivalent, with its 4f electrons held in the core, so their levels are left out of the gap. The learned potential is poor for open 4f shells, so it melted Y in place of Sm, and only the DFT relaxation tells the two apart. There Sm is trivalent, with its 4f electrons held in the core, so their levels are left out of the gap.", "check_against_measurements": "This method missed its check: for six elements, differences between mean shifts were 0.32 V off, where 0.25 was allowed and predicting no change gives 0.44. That supports a large change's direction, and not its size. The other quantities are unchecked. No measured shift was compared for Nd. No measured shift was compared for Sm.", "limits": "There is no silicon channel, gate metal or fixed charge, and the layer was put at the interface by hand. The potentials have no explicit long-range electrostatics. PET-MAD's energies favour large dipoles more than r²SCAN's do, so it probably exaggerates differences between layers. The slab's free faces can set its gap. The melt's height is fixed by an assumed volume for each oxide, which the added thickness mostly repeats.", "note": "This is one small glass. Its step scatters from glass to glass by 0.6 to 1.2 V, depending on the layer, so only the mean of many is a prediction. A state's shares are as our DFT code divides it among the atoms, and another division would give other shares.", "caution": "Some of these results are doubtful; see the notes after them.", "zero_of_the_shifts": "The blank only adds HfO₂ to HfO₂, which should shift nothing, yet its vacuum step lies 0.26 ± 0.05 V from that of the stack with no layer, for an unknown cause. So the zero of these shifts is unsure by about that much, and those from the blank were mostly more negative than the measured ones.", "threshold_shift_of_all_cells_V": {"mean": -0.48, "standard_error": 0.07, "cells": 128, "mean_from_the_stack_with_no_layer": -0.215}, "r2SCAN": {"vacuum_step_hafnia_less_silica_eV": -0.497, "slab_gap_eV": 4.378, "highest_filled_state_shares": {"Si": 0.0, "O": 0.95, "Hf": 0.04, "Sm": 0.0, "Nd": 0.0}, "lowest_empty_state_shares": {"Si": 0.15, "O": 0.66, "Hf": 0.05, "Sm": 0.02, "Nd": 0.13}, "threshold_shift_V": -1.525, "largest_force_left_eV_per_angstrom": 0.064, "dopants": {"Nd": {"effective_coordination_number": 6.1, "oxygen_bond_angstrom": 2.422, "share_of_its_oxygens_on_Si": 0.55, "share_of_its_oxygens_on_Hf": 0.59}, "Sm": {"effective_coordination_number": 6.52, "oxygen_bond_angstrom": 2.385, "share_of_its_oxygens_on_Si": 0.25, "share_of_its_oxygens_on_Hf": 0.75}}, "Si_O_Si_bridges": 41, "oxygens_on_one_Si": 14, "O_O_bonds": 0}, "structure_from_the_learned_potentials": {"cell_angstrom": [10.5, 10.5, 29.0], "elements": "Si O Si O Si O Si Si O O O Si O Si O O O Si O O O O Si O Si O O O O Si O O O O O O Si Si Si Si Si O O O O O Si O O O O O O O O O Si O O O Si Si O O O Si O Si O O Si Si O O Hf Hf O O Hf O Hf O O O O Hf Hf O Hf O Hf O O Hf O O O O O Hf O Hf O O O O Hf O O O O Hf O O Hf O O Hf Hf O O Hf O Hf Hf O Hf O O O Hf O O O Hf O O O O O O Hf Hf O O O Sm O Nd Nd Nd Sm O O O Nd O Nd O Nd O O O O", "tags": "01010000111111011111110110011001001011101000011110000010000101001101001012122112212112211222111221112121111122121111221112221212122122122212122211111111111111111111", "positions_angstrom": [[3.743, 9.258, 7.207], [6.417, 2.303, 10.672], [0.996, 9.025, 6.366], [2.698, 0.282, 12.608], [5.669, 6.847, 7.373], [3.729, 0.395, 7.421], [1.188, 6.043, 6.046], [9.689, 3.949, 5.815], [5.462, 8.448, 12.427], [9.762, 10.461, 15.476], [1.925, 2.502, 15.7], [8.729, 1.175, 9.238], [6.642, 3.483, 17.505], [0.757, 4.947, 11.394], [6.398, 7.084, 8.798], [7.497, 7.178, 13.564], [7.173, 0.702, 14.95], [1.756, 4.145, 15.846], [0.386, 4.673, 9.84], [8.86, 10.337, 10.157], [4.881, 4.039, 10.909], [10.31, 3.755, 12.151], [3.985, 4.706, 6.168], [7.696, 9.638, 12.429], [8.177, 10.406, 15.955], [5.349, 4.508, 5.242], [6.988, 3.467, 7.076], [9.17, 2.389, 10.235], [1.271, 2.006, 11.086], [10.188, 5.199, 8.481], [9.614, 4.097, 7.442], [10.197, 9.013, 12.088], [8.946, 6.193, 8.765], [3.477, 3.138, 6.406], [2.227, 5.121, 11.91], [4.702, 2.614, 8.488], [6.504, 3.853, 11.329], [7.012, 8.092, 12.313], [4.881, 2.594, 10.096], [4.295, 1.884, 7.103], [10.224, 2.282, 11.457], [2.595, 9.152, 6.058], [4.532, 5.652, 7.418], [8.241, 4.316, 5.11], [0.747, 9.041, 7.976], [3.866, 1.494, 10.708], [0.7, 7.751, 11.796], [7.7, 7.47, 10.948], [10.391, 6.312, 11.881], [8.18, 1.117, 6.071], [0.695, 7.567, 5.699], [9.844, 1.242, 8.081], [0.072, 10.287, 5.878], [0.232, 5.026, 5.229], [1.89, 10.299, 10.072], [2.716, 5.594, 5.643], [6.854, 4.629, 5.924], [5.634, 1.477, 6.291], [7.288, 1.22, 8.482], [9.674, 1.035, 12.381], [9.772, 1.103, 6.429], [9.071, 10.131, 11.751], [5.046, 8.304, 6.871], [3.22, 8.6, 8.6], [7.301, 4.965, 10.425], [7.592, 6.412, 9.707], [6.85, 6.189, 6.434], [1.765, 8.927, 9.235], [0.929, 5.877, 7.657], [10.278, 2.436, 5.631], [2.428, 0.87, 11.147], [7.044, 1.832, 6.986], [1.757, 7.871, 12.987], [2.82, 3.063, 21.878], [5.267, 10.13, 19.59], [1.571, 6.555, 23.464], [5.674, 4.81, 23.888], [1.899, 8.647, 19.26], [1.062, 10.252, 19.992], [0.424, 4.806, 23.89], [1.571, 3.058, 23.464], [4.487, 10.212, 17.747], [8.069, 3.057, 21.878], [1.986, 7.894, 15.817], [9.061, 3.366, 18.314], [9.483, 8.305, 22.36], [6.821, 3.058, 23.465], [1.318, 6.28, 18.819], [3.067, 2.842, 19.69], [0.426, 8.306, 23.884], [4.233, 8.31, 22.36], [5.348, 10.059, 22.074], [3.824, 4.868, 19.892], [3.526, 1.33, 16.433], [3.864, 2.798, 17.84], [0.426, 1.308, 23.887], [8.068, 6.561, 21.878], [1.909, 0.075, 16.556], [4.305, 8.432, 20.304], [3.694, 8.566, 16.607], [2.867, 4.811, 23.836], [7.718, 6.774, 19.636], [0.097, 6.554, 22.074], [4.898, 7.528, 15.409], [10.274, 9.94, 18.455], [8.768, 3.536, 15.478], [6.881, 7.149, 15.614], [6.69, 4.931, 19.761], [0.099, 3.058, 22.074], [2.817, 10.057, 21.876], [9.23, 8.301, 20.209], [9.484, 4.806, 22.361], [1.277, 3.539, 19.837], [9.659, 1.086, 20.276], [8.406, 10.191, 19.44], [6.87, 1.104, 19.732], [8.118, 1.311, 23.836], [1.57, 10.056, 23.461], [8.169, 4.799, 16.973], [1.869, 1.208, 19.064], [7.719, 8.869, 16.135], [9.484, 1.308, 22.36], [5.675, 1.308, 23.889], [6.819, 6.559, 23.463], [7.613, 3.189, 19.712], [2.868, 8.308, 23.835], [3.006, 6.907, 19.682], [2.868, 1.31, 23.829], [4.226, 1.251, 20.309], [8.115, 4.809, 23.833], [4.233, 4.809, 22.361], [9.157, 6.217, 18.326], [8.119, 8.308, 23.836], [8.068, 10.059, 21.879], [0.107, 4.724, 18.978], [5.347, 3.058, 22.076], [2.818, 6.558, 21.878], [5.676, 8.311, 23.887], [6.778, 6.423, 17.628], [0.095, 10.057, 22.074], [3.985, 7.035, 17.97], [4.236, 1.308, 22.358], [6.822, 10.058, 23.465], [5.347, 6.56, 22.073], [7.019, 3.786, 12.846], [8.912, 6.354, 15.761], [6.649, 2.887, 15.097], [3.228, 4.858, 16.018], [9.053, 5.167, 13.827], [5.156, 0.093, 13.406], [1.373, 9.888, 14.394], [4.924, 4.924, 17.686], [6.85, 8.774, 19.379], [1.256, 7.804, 10.28], [1.118, 4.929, 14.564], [0.188, 7.865, 17.467], [6.572, 5.101, 15.438], [3.05, 6.137, 13.929], [3.838, 10.005, 15.085], [0.052, 1.596, 17.208], [0.673, 4.203, 17.067], [9.149, 4.746, 20.376], [4.68, 1.99, 14.943], [8.215, 0.54, 17.474]]}, "structure_after_r2SCAN": {"cell_angstrom": [10.5, 10.5, 29.0], "elements": "Si O Si O Si O Si Si O O O Si O Si O O O Si O O O O Si O Si O O O O Si O O O O O O Si Si Si Si Si O O O O O Si O O O O O O O O O Si O O O Si Si O O O Si O Si O O Si Si O O Hf Hf O O Hf O Hf O O O O Hf Hf O Hf O Hf O O Hf O O O O O Hf O Hf O O O O Hf O O O O Hf O O Hf O O Hf Hf O O Hf O Hf Hf O Hf O O O Hf O O O Hf O O O O O O Hf Hf O O O Sm O Nd Nd Nd Sm O O O Nd O Nd O Nd O O O O", "tags": "01010000111111011111110110011001001011101000011110000010000101001101001012122112212112211222111221112121111122121111221112221212122122122212122211111111111111111111", "positions_angstrom": [[3.743, 9.258, 7.207], [6.322, 2.333, 10.701], [0.996, 9.025, 6.366], [2.425, 0.349, 12.544], [5.669, 6.847, 7.373], [3.729, 0.395, 7.421], [1.188, 6.043, 6.046], [9.689, 3.949, 5.815], [5.332, 8.599, 12.177], [9.385, 10.49, 15.222], [1.456, 2.491, 15.464], [8.718, 1.18, 9.225], [6.281, 3.486, 17.35], [0.663, 4.958, 11.427], [6.398, 7.084, 8.798], [7.179, 7.175, 13.436], [6.747, 0.588, 14.648], [1.293, 4.128, 15.676], [0.369, 4.684, 9.847], [8.85, 10.338, 10.118], [4.812, 4.122, 10.794], [10.174, 3.784, 12.14], [3.985, 4.706, 6.168], [7.639, 9.645, 12.38], [7.804, 10.404, 15.691], [5.349, 4.508, 5.242], [6.988, 3.467, 7.076], [9.064, 2.423, 10.208], [1.146, 2.092, 10.957], [10.188, 5.199, 8.481], [9.614, 4.097, 7.442], [10.124, 9.034, 12.052], [8.946, 6.193, 8.765], [3.477, 3.138, 6.406], [2.119, 5.12, 11.97], [4.702, 2.614, 8.488], [6.413, 3.92, 11.26], [6.864, 8.17, 12.192], [4.806, 2.625, 10.099], [4.295, 1.884, 7.103], [10.122, 2.325, 11.426], [2.595, 9.152, 6.058], [4.532, 5.652, 7.418], [8.241, 4.316, 5.11], [0.747, 9.041, 7.976], [3.763, 1.565, 10.733], [0.619, 7.775, 11.755], [7.673, 7.501, 10.909], [10.296, 6.344, 11.847], [8.18, 1.117, 6.071], [0.695, 7.567, 5.699], [9.844, 1.242, 8.081], [0.072, 10.287, 5.878], [0.232, 5.026, 5.229], [1.854, 10.357, 9.978], [2.716, 5.594, 5.643], [6.854, 4.629, 5.924], [5.634, 1.477, 6.291], [7.288, 1.22, 8.482], [9.62, 1.051, 12.339], [9.772, 1.103, 6.429], [8.998, 10.148, 11.718], [5.046, 8.304, 6.871], [3.22, 8.6, 8.6], [7.285, 4.973, 10.368], [7.595, 6.428, 9.693], [6.85, 6.189, 6.434], [1.764, 8.943, 9.23], [0.929, 5.877, 7.657], [10.278, 2.436, 5.631], [2.287, 0.948, 11.079], [7.044, 1.832, 6.986], [1.662, 7.949, 12.939], [2.27, 3.115, 21.656], [4.764, 10.18, 19.425], [1.021, 6.607, 23.242], [5.124, 4.862, 23.666], [1.374, 8.7, 19.026], [0.51, 10.3, 19.772], [-0.125, 4.858, 23.668], [1.022, 3.11, 23.242], [4.018, 10.273, 17.571], [7.519, 3.109, 21.656], [1.508, 7.929, 15.692], [8.66, 3.388, 18.123], [8.933, 8.358, 22.138], [6.271, 3.11, 23.242], [0.868, 6.319, 18.512], [2.535, 2.898, 19.492], [-0.123, 8.358, 23.662], [3.684, 8.362, 22.138], [4.798, 10.111, 21.852], [3.318, 4.919, 19.714], [3.081, 1.359, 16.263], [3.385, 2.81, 17.66], [-0.123, 1.36, 23.665], [7.518, 6.613, 21.655], [1.487, 0.074, 16.418], [3.768, 8.496, 20.087], [3.206, 8.636, 16.49], [2.318, 4.863, 23.614], [7.263, 6.823, 19.42], [-0.453, 6.606, 21.852], [4.463, 7.572, 15.272], [9.766, 10.002, 18.193], [8.449, 3.6, 15.311], [6.465, 7.184, 15.45], [6.188, 4.979, 19.52], [-0.451, 3.11, 21.852], [2.268, 10.109, 21.654], [8.741, 8.371, 19.97], [8.934, 4.858, 22.139], [0.798, 3.683, 19.743], [9.128, 1.105, 20.048], [7.887, 10.259, 19.145], [6.376, 1.156, 19.467], [7.568, 1.363, 23.614], [1.02, 10.108, 23.239], [7.79, 4.846, 16.78], [1.272, 1.314, 18.877], [7.395, 8.872, 15.992], [8.934, 1.36, 22.138], [5.126, 1.36, 23.667], [6.27, 6.611, 23.241], [7.138, 3.238, 19.461], [2.319, 8.36, 23.612], [2.482, 6.955, 19.474], [2.318, 1.362, 23.607], [3.688, 1.296, 20.088], [7.565, 4.861, 23.61], [3.684, 4.861, 22.139], [8.734, 6.279, 18.132], [7.569, 8.36, 23.614], [7.518, 10.112, 21.656], [-0.356, 4.774, 18.784], [4.798, 3.11, 21.853], [2.269, 6.61, 21.655], [5.127, 8.363, 23.665], [6.38, 6.527, 17.447], [-0.455, 10.109, 21.852], [3.524, 7.104, 17.804], [3.686, 1.36, 22.136], [6.272, 10.11, 23.243], [4.798, 6.612, 21.851], [6.87, 3.922, 12.787], [8.524, 6.399, 15.605], [6.298, 2.861, 14.948], [2.761, 4.832, 15.88], [8.793, 5.234, 13.703], [4.745, 0.047, 13.306], [1.034, 9.909, 14.256], [4.504, 4.968, 17.551], [6.354, 8.843, 19.163], [1.225, 7.829, 10.26], [0.659, 5.013, 14.461], [-0.289, 7.919, 17.276], [6.148, 5.145, 15.329], [2.7, 6.195, 13.993], [3.382, 9.987, 14.928], [-0.403, 1.619, 16.972], [0.26, 4.123, 16.931], [8.625, 4.82, 20.144], [4.264, 1.965, 14.783], [7.773, 0.677, 17.146]]}, "notes_on_the_results": {"known_limit": "Where our DFT code holds a lanthanide's 4f shell in the core, it uses pslibrary's PAW files with an added f projector. That projector was set by agreement with VASP, so a repeat in VASP isn't wholly independent. "}, "run_times": ["melt and quench of 2 cells with the learned potential PET-MAD, 64 runs (164 atoms): 2,916 to 4,838 s each on 4 vCPUs (AMD EPYC, Intel Xeon).", "r²SCAN relaxation in our DFT code, 128 runs (164 atoms): 154 to 1,115 s each on 16 vCPUs (AMD EPYC, Intel Xeon).", "HSE06 single point in our DFT code, 4 runs (164 atoms): 474 to 1,267 s each on 16 vCPUs (AMD EPYC, Intel Xeon)."]}